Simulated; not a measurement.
{"formula": "Cs3RbAu2Bi2", "space_group": "Pm", "property": "Mössbauer parameters", "of": {"nucleus": "197Au"}, "method": {"name": "r²SCAN+rVV10", "program": "dft", "known_error": "Those of linear gold(I) were 11 to 38% too small, and those of square-planar gold(III) up to 1.9 mm/s off, most of all where the measured one is near zero."}, "notes": ["Spin–orbit coupling is left out, which can move the gradients at and beside Au and Bi. In our tests it moved some heavy elements' by next to nothing, and Bi's in Bi₂Se₃ by over half.", "The line was fitted to shifts from −1.47 to +2.45 mm/s, so one outside that range may be further off."], "caution": "The crystal's structure or ground state is in some doubt; see the notes after the results.", "values": {"sites": {"Au": {"isomer_shift_mm_per_s": null, "quadrupole_splitting_mm_per_s": -4.92, "Vzz_1e21_V_per_m2": -46.1, "asymmetry": 0.18, "Vzz_axis": "towards a neighbouring Bi"}}}, "structure": {"cell": {"a": 6.648, "b": 7.211, "c": 7.422, "beta": 110.99}, "sites": [["Cs", "1a", 0, 0, 0], ["Cs", "1a", 0.3528, 0, 0.6833], ["Cs", "1b", 0.0241, 0.5, 0.2719], ["Rb", "1b", 0.6793, 0.5, 0.5898], ["Au", "2c", 0.5082, 0.251, 0.1429], ["Bi", "1a", 0.7494, 0, 0.4089], ["Bi", "1b", 0.2841, 0.5, 0.865]], "relaxed_in": "r²SCAN+rVV10", "starting_structure": "a calculated one from the Open Quantum Materials Database"}, "ground_state": {"method": "r²SCAN+rVV10", "program": "dft", "energy_above_hull_meV_per_atom": 0, "magnetic_order": "none"}, "notes_on_the_results": {"notes": ["The parameters are for atoms at rest. Velocities are for the γ ray of 77.3 keV. The splitting has the sign of eQVzz, for the ground level's tabulated quadrupole moment Q of +547 mb (Stone, IAEA, INDC(NDS)-0833, 2021).", "At Au the isomer shift comes out as +4.24 mm/s.", "By Löwdin's projections in the DFT code, Au's d orbitals hold 9.74 electrons, and dxy + dx²−y² − (dxz + dyz)/2 − dz² is +0.12, with z along the axis of Vzz. These counts move charge from anions to cations, so they compare only between sites with like neighbours, and to about 0.03 electron. A positive imbalance makes Vzz more positive, but uneven p orbitals, which aren't counted, often outweigh it.", "The isomer shift is against a source in Pt, from the density at the nucleus by a straight line that is fitted to the measured shifts of 12 sites. It misses those by nearly a fifth of their range, so the shift isn't given as a value.", "The remaining notes are on the crystal's structure and ground state.", "The crystal's relaxation moved far from the starting structure.", "Spin–orbit coupling narrows the gap in r²SCAN+rVV10 little, if at all. In our tests on such compounds of Pb, Bi or Po, that gap was typically 20 to 30% narrower than HSE06's, which may itself be too wide.", "We don't give the band gap with spin–orbit coupling, which is in doubt."]}, "run_times": {"this_property": ["r²SCAN+rVV10 single point with electric field gradients (8 atoms, 120 k-points): 43 s on 4 vCPUs (Intel Xeon).", "r²SCAN+rVV10 single point (8 atoms, 120 k-points): 61 s on 4 vCPUs (Intel Xeon).", "Together these used 6.9 vCPU-minutes."]}}